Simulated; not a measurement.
{"formula": "La3CoIn3Si2", "space_group": "P-62m", "property": "orbital make-up of the electronic states", "method": {"name": "r²SCAN, with Löwdin's projections of the states", "program": "our DFT code", "known_error": "In our tests on 61 crystals, our DFT code and VASP agreed within 0.05 eV on a centre and 1 point on a share nine times in ten, but another choice of orbitals often changes a share by 10 to 60% of itself, and typically moves a centre by 0.1 eV, or by 0.3 for an early metal's d and 0.7 for a metal's p."}, "notes": ["Our DFT code projects the states on free atoms' orbitals, made orthogonal by Löwdin's method, and our own script averages over energy, so counts and shares are approximate.", "A shell's centre is the mean energy of the middle 80% of its filled states, over all its element's atoms, and its marks are the means around their 10% and 90% points. Its count includes its share of the bonds, so a formally empty shell has one too.", "Energies are from the Fermi level, and states are counted down to −12 eV, or −17 for La 5d, In 5s, In 5p and Si 3p. A shell may have gaps between its marks, so its centre is a mean and needn't be a level. Weight in a distant band can pull a mark far out, and the centre too.", "Densities of states are of both spins, and are converged to about 5%, except beside narrow peaks and in dips. Those at the Fermi level are averaged over about 0.1 eV, so beside a steep edge they take in its tail.", "The rest of the states lies in shells that aren't named, such as most elements' outer s, or in no orbital, as between the atoms. Most metals' empty p shells aren't projected on, so their neighbours' counts and shares take in part of that weight.", "The d shell of La is wide enough to take in part of the neighbours' states, so its weight in the filled states and at the Fermi level can be too high.", "The f shell of La is empty in the free atom, so its count is mixed in from other states, and its weight in the filled states and at the Fermi level depends much on the projection.", "These states are calculated without spin–orbit coupling, which would split In 5p.", "The remaining notes are on the crystal's structure and ground state.", "r²SCAN puts the magnetic metals Cr, Fe and Co too low in energy beside many of their compounds, so one that has been made can seem unstable, most of all where that element is among its competing phases.", "r²SCAN can give a metal moments that are too large, or that the real one lacks, and can choose the wrong order."], "values": {"filled_shells": {"La 5d": {"electrons_per_atom": 2.3, "centre_eV": -2.26, "lower_mark_eV": -6.6, "upper_mark_eV": -0.4}, "La 4f": {"electrons_per_atom": 0.2, "centre_eV": -1.6, "lower_mark_eV": -4.3, "upper_mark_eV": -0.4}, "Co 3d": {"electrons_per_atom": 7.8, "centre_eV": -1.77, "lower_mark_eV": -2.9, "upper_mark_eV": -0.6}, "In 5s": {"electrons_per_atom": 1.1, "centre_eV": -5.8, "lower_mark_eV": -8.3, "upper_mark_eV": -2.2}, "In 5p": {"electrons_per_atom": 2.0, "centre_eV": -2.81, "lower_mark_eV": -7.1, "upper_mark_eV": -0.8}, "Si 3p": {"electrons_per_atom": 2.8, "centre_eV": -2.23, "lower_mark_eV": -5.1, "upper_mark_eV": -0.9}}, "states_at_the_fermi_level_per_eV_per_atom": 0.3, "mean_states_per_eV_per_atom_in_ranges_from_the_fermi_level": {"−1.5 to 0 eV": 0.75, "−0.3 to 0 eV": 0.36, "0 to 0.3 eV": 0.28, "0 to 1.5 eV": 0.66}, "shares_at_the_fermi_level_percent": {"La 5d": 54, "Co 3d": 15, "In 5p": 14, "Si 3p": 6, "La 4f": 4, "In 5s": 1, "the rest": 5}, "states_at_the_fermi_level_per_eV_per_atom_of_its_element": {"La 5d": 0.49, "La 4f": 0.04, "Co 3d": 0.4, "In 5s": 0.013, "In 5p": 0.12, "Si 3p": 0.08}}, "structure": {"cell": {"a": 7.482, "c": 4.451}, "sites": [["La", "3f", 0.4011, 0, 0], ["Co", "1a", 0, 0, 0], ["In", "3g", 0.7618, 0, 0.5], ["Si", "2d", "1/3", "2/3", 0.5]], "relaxed_in": "r²SCAN", "starting_structure": "a guess, made by putting other elements into a known structure and scaling its cell"}, "ground_state": {"method": "r²SCAN", "program": "our DFT code", "energy_above_hull_meV_per_atom": 106, "magnetic_order": "antiferromagnetic"}, "notes_on_the_results": {"notes": ["Within 1.5 eV of the Fermi level the density of states, per eV and atom and averaged over about 0.1 eV, is highest (1.23) at −1.35 eV. Within 1.5 eV of the Fermi level it is lowest (0.28) at +0.15 eV."]}, "run_times": {"this_property": ["Our DFT code, r²SCAN single point with density of states (18 atoms, 144 k-points, 800-point k-mesh for the density of states, spin-polarised): 89 s on 16 vCPUs (AMD EPYC)."]}}